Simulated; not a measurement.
{"formula": "C4H12O3Si", "space_group": "P2_1/c", "property": "refractive index and optical absorption", "method": {"name": "r²SCAN+rVV10 by independent particles, moved to HSE06's gap, without excitons, local fields, phonons or spin–orbit coupling", "program": "dft", "known_error": "In our tests on three crystals of molecules or rare-gas atoms the refractive index was 6 to 9% too high, partly because their relaxed cells are denser than the measured ones."}, "notes": ["The onsets rest on HSE06's gap, which is too narrow in such crystals, and leave out excitons, which lower a real edge and so take back much of that error, or reverse it. In our two tests, that gap lay 0.3 and 0.4 eV above the measured edge of absorption.", "The remaining notes are on the crystal's structure and ground state.", "In a crystal of molecules, the gap in r²SCAN+rVV10 was typically 35 to 45% narrower than by G₀W₀ in our tests."], "structure": {"cell": {"a": 7.151, "b": 8.208, "c": 11.909, "beta": 99.55}, "sites": [["H", "4e", -0.0039, 0.1429, 0.0277], ["H", "4e", 0.0266, 0.648, 0.002], ["H", "4e", 0.1222, 0.1408, 0.2145], ["H", "4e", 0.1784, 0.6234, 0.7589], ["H", "4e", 0.1745, 0.0062, 0.7629], ["H", "4e", 0.2843, 0.7317, 0.5944], ["H", "4e", 0.285, 0.5644, 0.3986], ["H", "4e", 0.3333, 0.6336, 0.9375], ["H", "4e", 0.3656, 0.1113, 0.2644], ["H", "4e", 0.356, 0.1053, 0.5736], ["H", "4e", 0.4168, 0.0461, 0.8111], ["H", "4e", 0.4143, 0.1863, 0.0939], ["Si", "4e", 0.2209, 0.2331, 0.9033], ["C", "4e", 0.0111, 0.7329, 0.5415], ["C", "4e", 0.2249, 0.1074, 0.2902], ["C", "4e", 0.2782, 0.0366, 0.8382], ["C", "4e", 0.4022, 0.2138, 0.5317], ["O", "4e", 0.1722, 0.7012, 0.6276], ["O", "4e", 0.1851, 0.5537, 0.8269], ["O", "4e", 0.4182, 0.6826, 0.0028]], "relaxed_in": "r²SCAN+rVV10", "starting_structure": "a measured one from the Crystallography Open Database"}, "values": {"refractive_index_at_long_wavelengths": 1.56, "electronic_permittivity": 2.44, "refractive_index_at_589_nm": 1.57, "refractive_index_at_589_nm_by_polarisation": {"along b": 1.56, "at 27° from a": 1.57, "at 18° from c": 1.59}, "birefringence_at_long_wavelengths": 0.024, "birefringence_at_589_nm": 0.025, "abbe_number": 63, "onset_of_direct_absorption_at_1_per_μm_eV": 7.05, "onset_above_band_gap_eV": 0.39, "onset_of_direct_absorption_at_10_per_μm_eV": 7.89, "direct_absorption_at_589_nm_per_μm": 0, "efficiency_of_an_ideal_solar_cell_0.5_μm_thick_by_direct_absorption_percent": 0.0}, "ground_state": {"method": "r²SCAN+rVV10", "program": "dft", "energy_above_hull_meV_per_atom": 355, "magnetic_order": "none"}, "notes_on_the_results": {"notes": ["Every transition is moved up by 1.20 eV, which makes the least direct gap 6.69 eV, as in HSE06. The band gap in HSE06 is 6.66 eV, and without phonons nothing is absorbed between the two.", "The transition across r²SCAN+rVV10's least direct gap, at Γ, is forbidden or nearly so: its Kane energy 2|p|²/m is under 0.01 eV. The first transition at that point whose mean Kane energy is 1 eV or more lies 2.09 eV higher.", "Direct absorption that is under 1 per μm, but can still matter in a thick piece, begins at the least direct gap of 6.69 eV.", "Some polarisation reaches 1 per μm at 6.90 eV, and at 7.21 eV all of them do, a spread of 0.31 eV. The first polarisation lies at 14° from c and the last along b, 90° apart.", "Up to 14 eV, the mean ε₂, smoothed by 0.1 eV, has a peak of 3.2 at 13.1 eV.", "The remaining notes are on the crystal's structure and ground state.", "Its volume ends 5% smaller than in the measured structure from which it began. The calculation leaves out thermal and zero-point expansion."]}, "run_times": {"this_property": ["HSE06 single point with band energies (80 atoms, 12 k-points, bands at 7 k-points): 40 s on 32 vCPUs (Intel Xeon).", "r²SCAN+rVV10 single point with independent-particle optics (80 atoms, 24 k-points, 12-point k-mesh for the optics, 278 bands, k·p interpolation between the k-points): 52 s on 16 vCPUs (Intel Xeon).", "r²SCAN+rVV10 single point with independent-particle optics (80 atoms, 24 k-points, 1 k-point for the optics, 123 empty bands): 40 s on 16 vCPUs (Intel Xeon).", "Together these used 46 vCPU-minutes."]}}